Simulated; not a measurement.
{"subject": "A step of wet etching: the Si–H bond of Si(SiH₃)₃–H, attacked in water by Cl₂, as an oxidant, with 3 further water molecules", "context": "The cluster is a free molecule that stands for one site of silicon, with no lattice to hold it. The etchant is met in HCl with an oxidant. Clusters and etchants are crossed systematically, so this needn't be a workable etch, and one step's rate isn't a film's etch rate.", "cluster_smiles": "[SiH3][Si:1]([SiH3])([SiH3])[H:2]", "etchant_smiles": "[Cl:3][Cl:4]", "numbered_atoms": "1 is the centre, 2 leaves it, and 3 or an atom like it attacks, and parts from 4. Protons on N, O, S and halogens are free to move, so the names are of the starting forms.", "total_charge": 0, "method": {"search": "A learned potential (OrbMol-v2), with a correction for the solvent that we fitted to DFT, searched at random for the complexes, intermediates and saddles, with protons passing directly or by way of the other molecules. It kept only paths on which the named etchant breaks the named bond, though a water may bind the centre too, and which leave the cluster's other bonds whole. So an attack by another of the molecules, on another bond or on a capping group may be faster. Most of that search ran on a quicker network that we taught to copy the potential, which then refined the lowest. All structures are closed shells, so no path by way of radicals, or of the solid's own electrons and holes, was searched.", "structures_and_vibrations": "B3LYP-D4 in PySCF, in a C-PCM continuum of water with SMD's radii (but at least 2 Å for metals), then converged the lowest candidates, followed each saddle downhill to both its ends by relaxations in short steps, and gave the vibrations, by differences of its forces. Its basis is def2-SVP on H to F, and def2-TZVP on heavier atoms without the main groups' f functions, with diffuse functions on N, chalcogens and halogens. Every structure, vibration and energy here is from DFT or beyond. ", "energies": "Final energies are single points by PySCF, in the def2-TZVPD basis with density fitting, in SMD's continuum of water at 25 °C, with SMD18's radii for Br and I and at least 2 Å for each metal. Elements past Kr have def2's scalar-relativistic core potentials, and there is no other relativity, no spin–orbit coupling and no counterpoise correction. The second continuum is C-PCM, with 1.2 times the van der Waals radii (1.32 Å for H, and at least 2.4 Å for metals) and no surface tensions. The values in a vacuum are on the same structures. There most ions with two or more negative charges don't bind their last electrons, which only the basis holds in. CCSD(T) is a composite estimate of its basis limit in a vacuum, with ωB97M-V's solvation energy added: Hartree–Fock in quadruple zeta, MP2's correlation extrapolated from triple and quadruple zeta (both by PySCF), and Psi4's DLPNO-CCSD(T) less its local MP2 in triple zeta, with its normal cut-offs, but for a tight one on pairs and looser ones on triples. The bases are jun-cc-pV(n+d)Z for H, B to F and Al to Cl, cc-pwCVnZ for the d block, and aug-cc-pwCVnZ less its highest diffuse shell for the heavier p block, with core potentials from Cu on. The d block's outer cores and the heavier p block's d shells are correlated, and other cores are frozen. On 14 small reactions of ours, the local approximation was 0.014 eV (0.6% of their mean size) from canonical CCSD(T) on average, and at most 0.04 eV (3%), and bound every complex a little too weakly.", "charges_and_bond_orders": "Charges, Wiberg's bond orders (both in intrinsic atomic orbitals) and frontier levels are ωB97M-V's in SMD. Atoms are numbered by their lines in that point's own structure, and angles are in degrees.", "free_energies": "A free energy adds to each method's energy the zero-point and thermal terms of a rigid rotor and harmonic oscillator, with Grimme's free-rotor entropy for soft modes, at 1 mol/L. Each state is the lowest arrangement that was found for it, with no symmetry number or entropy of conformers, so values are for one bond. Changes of conformer and of hydrogen bonds, the moves of protons away from an intermediate's centre or within the reactants' and products' complexes, and a metal's uptake of water are all taken to be fast.", "barriers_and_rates": "The barrier is the largest rise in free energy along the path, from the separate reactants, their complex, or any intermediate that is reached before that rise's top. B3LYP-D4, with estimated thermal terms, judges which minima off the path are so reached. But where such a minimum seemed deep enough to raise the barrier, and its way in lay within about 30 kJ/mol of that top, ωB97M-V at 25 °C settles it for all methods. Every method's barrier is along the path that is lowest by ωB97M-V, which needn't be its own lowest. Rates are Eyring's, with no tunnelling or recrossing. The continuum is that of pure water at 25 °C at every temperature, which is a rough stand-in for a hot or concentrated bath, and its own entropy is counted in the energy. Bringing molecules together costs a gas's entropy here, so a barrier from the separate reactants probably grows too fast with temperature, by roughly 15 kJ/mol in 100 K, and these rates give no reliable activation energy."}, "known_errors": "These calculations missed their check against measurements, in every method. On 31 measured rates of molecules in water, ωB97M-V's barriers are 13 kJ/mol (17%) off on average, which is over a hundredfold in rate. It orders 49 of 53 clearly different pairs of molecules' rates rightly, but its differences are about as far off as the measured ones are large. Against 19 etch rates of Si, Ge and their compounds, each taken as one site's barrier, it's 27 kJ/mol (30%) off, and orders only 16 of 21 clear pairs rightly, so it doesn't predict selectivities. Its 22 activation energies are 30 kJ/mol (51%) too low on average. No molecule tested an oxidation, fluoride's attack on Si, or any bond of Si or Ge but Si–O, and nothing tested HfO₂, ZrO₂, a low-k film or any III–V compound but AlN. For Si–Si and Si–H bonds, ωB97M-V's barriers are 4 kJ/mol (5%) off on average against five etch rates of silicon, in baths with no oxidant. The products' complex is the lowest oxidised form that was found, which may lie further steps beyond the last saddle. In our own tests, three new searches in place of the one, with an earlier and less thorough way of following them up, moved 102 barriers by 4 kJ/mol (6%) on average, 13 of them by over 10, and by at most 26. Converging and vibrating the structures again in a triple-zeta basis on every atom moved 21 smaller cases' barriers by 1.2 kJ/mol (1.4%) on average, and by at most 4. The forces leave out the grid's response. Adding it, on a finer grid, moved 34 structures' free energies by 0.3 kJ/mol on average (0.4% of a typical barrier), and by at most 3.", "separate_reactants": {"about": "The zero of every level is the cluster alone at 1 mol/L, and the etchant together with its waters at 1 mol/L, each in the continuum.", "cluster": {"centre": "Si2", "centre's_charge": -0.0, "centre's_neighbours": [{"atoms": "Si2–H8", "group": "H, which leaves", "length_ang": 1.491, "bond_order": 0.96, "charge": -0.09}, {"atoms": "Si2–Si1", "group": "SiH₃", "length_ang": 2.346, "bond_order": 1.0, "charge": 0.41, "angle_from_the_leaving_atom": 109}, {"atoms": "Si2–Si3", "group": "SiH₃", "length_ang": 2.346, "bond_order": 1.0, "charge": 0.41, "angle_from_the_leaving_atom": 109}, {"atoms": "Si2–Si4", "group": "SiH₃", "length_ang": 2.346, "bond_order": 1.0, "charge": 0.41, "angle_from_the_leaving_atom": 109}], "highest_filled_eV": -9.767, "lowest_empty_eV": 1.078}, "etchant_with_its_waters": {"molecules": "Cl₂ + 3 H₂O", "highest_filled_eV": -10.722, "imaginary_modes_counted_as_real_per_cm": ["30i"]}}, "no_barrier": "No whole path from the reactants to the products was found that DFT confirmed, so the barrier is unknown. That doesn't show that the step is slow.", "minima_found": [{"point": "the reactants' complex", "molecules": "Si₄H₁₀ + Cl₂ + 3 H₂O", "free_energy_at_25_C_kJ_per_mol": {"ωB97M-V": 28.2, "PBE0-D3(BJ)": 27.0, "r²SCAN-D4": 30.2, "LC-ωPBE-D3(BJ)": 25.4, "CCSD(T)": 31.6, "ωB97M-V in C-PCM": 35.7}, "energy_without_thermal_terms_by_ωB97M-V_kJ_per_mol": -26.4, "centre": "Si2", "centre's_charge": -0.01, "centre's_neighbours": [{"atoms": "Si2–H5", "group": "H, which leaves", "length_ang": 1.487, "bond_order": 0.96, "charge": -0.1}, {"atoms": "Si2–Si1", "group": "SiH₃", "length_ang": 2.346, "bond_order": 1.0, "charge": 0.41, "angle_from_the_leaving_atom": 109}, {"atoms": "Si2–Si3", "group": "SiH₃", "length_ang": 2.346, "bond_order": 1.0, "charge": 0.4, "angle_from_the_leaving_atom": 111}, {"atoms": "Si2–Si4", "group": "SiH₃", "length_ang": 2.345, "bond_order": 1.0, "charge": 0.42, "angle_from_the_leaving_atom": 109}]}, {"point": "the products' complex", "molecules": "Si₄H₉Cl + Cl⁻ + H₃O⁺ + 2 H₂O", "free_energy_at_25_C_kJ_per_mol": {"ωB97M-V": -290.1, "PBE0-D3(BJ)": -288.1, "r²SCAN-D4": -278.9, "LC-ωPBE-D3(BJ)": -300.4, "CCSD(T)": -278.1, "ωB97M-V in C-PCM": -276.1}, "energy_without_thermal_terms_by_ωB97M-V_kJ_per_mol": -366.6, "centre": "Si2", "centre's_charge": 0.22, "centre's_neighbours": [{"atoms": "Si2–H5", "group": "H(O), which leaves", "length_ang": 4.593, "bond_order": 0, "charge": 0.42}, {"atoms": "Si2–Si1", "group": "SiH₃", "length_ang": 2.348, "bond_order": 0.97, "charge": 0.42}, {"atoms": "Si2–Si3", "group": "SiH₃", "length_ang": 2.347, "bond_order": 0.97, "charge": 0.42}, {"atoms": "Si2–Si4", "group": "SiH₃", "length_ang": 2.348, "bond_order": 0.97, "charge": 0.42}, {"atoms": "Si2–Cl6", "group": "Cl", "length_ang": 2.178, "bond_order": 0.73, "charge": -0.44, "hydrogen_bonds_accepted": 0}]}], "net_reaction": {"about": "That bond's reaction with the neutral reagent, between separate molecules in the continuum with no explicit water, each at 1 mol/L but for water, which is pure. The path's own products may differ from these, as by taking up water. Against eight measured equilibria, ωB97M-V's net reactions are 28 kJ/mol (109%) too favourable for the four in which HF replaces a borate's OH, and 6 (47%) off on average for the rest.", "smiles": "ClCl + [SiH3][SiH]([SiH3])[SiH3] >> Cl + [SiH3][Si]([SiH3])([SiH3])Cl", "free_energy_at_25_C_kJ_per_mol": {"ωB97M-V": -266.9, "PBE0-D3(BJ)": -265.6, "r²SCAN-D4": -267.5, "LC-ωPBE-D3(BJ)": -275.2, "CCSD(T)": -268.4, "ωB97M-V in C-PCM": -266.5}, "energy_without_thermal_terms_by_ωB97M-V_kJ_per_mol": -270.0}, "starts_in_the_search": 25566, "series": ["Si–H, with H or SiH₃ on the centre, in which what changes is the number of SiH₃ groups on the centre", "Si–H, with OH or SiH₃ on the centre, in which what changes is the number of SiH₃ groups on the centre", "Si–H, with F or SiH₃ on the centre, in which what changes is the number of SiH₃ groups on the centre", "Si–H, with SiH₃ or GeH₃ on the centre, in which what changes is the number of GeH₃ groups on the centre", "M–H with three M′H₃ groups, in which what changes is the elements M and M′", "Si–H, with SiH₃ or OSiH₃ on the centre, in which what changes is the number of OSiH₃ groups on the centre", "Si(SiH₃)₃–H with each etchant"], "structures_ang": {"the separate cluster": ["Si -0.854 -2.035 -0.219", "Si -0.554 0.232 0.304", "Si -0.176 1.452 -1.663", "Si 1.281 0.477 1.745", "H 0.366 -2.557 -0.890", "H -1.093 -2.835 1.012", "H -2.010 -2.222 -1.136", "H -1.780 0.748 0.977", "H 1.048 0.942 -2.337", "H 0.017 2.896 -1.365", "H -1.322 1.314 -2.602", "H 1.491 1.907 2.096", "H 1.077 -0.292 3.001", "H 2.510 -0.028 1.078"], "the reactants' complex": ["Si 0.360 2.597 -0.041", "Si -0.966 0.712 0.402", "Si -1.511 -0.332 -1.627", "Si -2.930 1.349 1.513", "H -0.200 -0.215 1.277", "Cl -0.196 -3.213 0.327", "Cl -1.832 -3.059 1.603", "O 1.725 -3.326 -1.198", "O 2.656 -0.783 -1.090", "O 2.820 -0.019 1.551", "H 0.861 3.204 1.221", "H -0.440 3.618 -0.768", "H 1.529 2.233 -0.884", "H -0.294 -0.827 -2.320", "H -2.171 0.670 -2.508", "H -2.451 -1.465 -1.430", "H -3.711 2.286 0.664", "H -3.778 0.162 1.806", "H -2.618 2.031 2.798", "H 2.050 -2.385 -1.181", "H 1.309 -3.430 -2.069", "H 2.059 -0.170 -1.544", "H 2.687 -0.466 -0.155", "H 3.092 0.904 1.677", "H 1.951 -0.077 1.978"], "the products' complex": ["Si 0.195 -0.647 -1.836", "Si 0.897 -2.043 -0.084", "Si 3.021 -1.541 0.780", "Si -0.754 -2.483 1.528", "H -2.901 0.486 0.440", "Cl 1.185 -3.971 -1.055", "Cl 0.531 0.626 1.312", "O 0.512 3.078 -0.624", "O -2.471 1.275 0.810", "O -1.984 3.020 -0.924", "H 0.112 -1.439 -3.095", "H -1.149 -0.077 -1.568", "H 1.157 0.461 -2.060", "H 2.993 -1.436 2.261", "H 3.551 -0.277 0.209", "H 3.968 -2.634 0.420", "H -1.151 -3.917 1.447", "H -0.256 -2.225 2.903", "H -1.969 -1.664 1.286", "H 0.649 2.300 -0.027", "H 0.991 2.859 -1.441", "H -2.372 3.874 -0.661", "H -1.554 0.981 1.044", "H -0.937 3.098 -0.852", "H -2.264 2.294 -0.212"]}, "run_times": ["search by a learned potential (OrbMol-v2) plus a model of solvation, 3 runs (25 atoms): 476 to 784 s each on 32 vCPUs (AMD EPYC, Intel Xeon).", "convergence of saddles, with the descents to their ends, by B3LYP-D4 in C-PCM water, in PySCF, 7 runs (25 atoms): 581 to 3,270 s each on 8 vCPUs (AMD EPYC, Intel Xeon).", "relaxation of the lowest candidates by B3LYP-D4 in C-PCM water, in PySCF, 5 runs (25 atoms): 182 to 512 s each on 8 vCPUs (AMD EPYC, Intel Xeon).", "search by a learned potential (OrbMol-v2) plus a model of solvation, 5 runs (11 to 25 atoms): 23 to 704 s each on 16 vCPUs (AMD EPYC, Intel Xeon).", "relaxed scan of a bond by B3LYP-D4 in C-PCM water, in PySCF (25 atoms): 3,986 s on 8 vCPUs (Intel Xeon).", "vibrations by B3LYP-D4 in C-PCM water, in PySCF, 4 runs (14 to 25 atoms): 98 to 1,011 s each on 16 vCPUs (AMD EPYC, Intel Xeon).", "relaxation of the lowest candidates by B3LYP-D4 in C-PCM water, in PySCF, 5 runs (2 to 14 atoms): 12 to 129 s each on 4 vCPUs (AMD EPYC).", "vibrations by B3LYP-D4 in C-PCM water, in PySCF, 3 runs (2 to 11 atoms): 7 to 152 s each on 4 vCPUs (AMD EPYC).", "search by a learned potential (OrbMol-v2) plus a model of solvation, 2 runs (2 atoms): 9 to 12 s each on 4 vCPUs (AMD EPYC).", "def2-TZVPD single points in PySCF, in four functionals in SMD water, and in ωB97M-V also in C-PCM and a vacuum, 7 runs (2 to 25 atoms): 9 to 711 s each on 4 vCPUs (AMD EPYC)."]}